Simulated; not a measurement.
{"formula": "Y6MnGe2S14", "space_group": "P3", "property": "band gap", "method": {"name": "HSE06, without phonons or spin–orbit coupling", "program": "dft", "known_error": "In our tests on eight chalcogenides of divalent manganese, HSE06 missed the measured gap by 0.3 eV on average, and was about 1 eV too narrow in the one oxide."}, "notes": ["Whether the gap is direct is judged in the zone of the magnetic cell, which is twice as large as the crystal's primitive cell and folds its bands.", "Excitations within a partly filled d shell can absorb light far below this gap.", "The remaining notes are on the crystal's structure and ground state.", "r²SCAN can choose the wrong magnetic order, or give one to a crystal that really has none."], "structure": {"cell": {"a": 9.789, "c": 5.872}, "sites": [["Y", "3d", 0.1392, 0.358, 0], ["Y", "3d", 0.3607, 0.2219, 0.4924], ["Mn", "1a", 0, 0, 0.6972], ["Ge", "1b", "1/3", "2/3", 0.5789], ["Ge", "1c", "2/3", "1/3", 0.0695], ["S", "1b", "1/3", "2/3", 0.205], ["S", "1c", "2/3", "1/3", 0.6966], ["S", "3d", 0.0993, 0.251, 0.4477], ["S", "3d", 0.0973, 0.5751, 0.7371], ["S", "3d", 0.2501, 0.1492, 0.93], ["S", "3d", 0.521, 0.0976, 0.229]], "relaxed_in": "r²SCAN", "starting_structure": "a guess, made by putting other elements into another crystal's structure, and relaxing or resizing it with learned potentials"}, "values": {"band_gap_eV": 2.7, "gap_type": "indirect, but nearly direct", "least_direct_gap_eV": 2.72}, "ground_state": {"method": "r²SCAN", "program": "dft", "energy_above_hull_meV_per_atom": 0, "band_gap_eV": 1.79, "magnetic_order": "antiferromagnetic"}, "run_times": {"this_property": ["HSE06 single point with band energies (46 atoms, 9 k-points, bands at 3 k-points, spin-polarised): 2.1 min on 32 vCPUs (AMD EPYC)."]}}